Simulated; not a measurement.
{"formula": "Pt3Ga", "space_group": "Pm-3m", "property": "relaxed structure and formation energy", "method": {"name": "r²SCAN", "program": "our DFT code", "known_error": "On alloys and other crystals with few anions or none in our tests, it missed measured formation enthalpies by 0.05 eV per atom and volumes by 1.5% on average. Its competing phases and elements may have used one too. Put on one zero, their energies agreed within 0.13 meV per atom in nine of ten, but about one magnetic run in fifty ended in another state."}, "notes": ["A learned potential took the relaxation's first steps, and DFT finished it. No distortion of lower symmetry was looked for, except any that an order of spins or orbitals brings, so the crystal may be unstable against one.", "The values with spin–orbit coupling rest on a further run, with no atom moved. All the others leave it out. In our tests on six compounds, our DFT code and VASP differed by 0.01 eV per atom on average in the coupling's effect on the formation energy.", "The hull is built from a list of measured and predicted phases of these elements, in the same method. Most of those were relaxed by a learned potential and then loosely by DFT, which in a few left the potential's cell as it was.", "In our tests the cohesive energies of 22 transition metals missed by 0.4 eV per atom on average, and a compound carries its elements' errors in proportion.", "The states at the Fermi level are averaged over about 0.1 eV.", "The formation energy is relative to fcc Pt and α-Ga.", "A real form can lie above another if it is made at high pressure or temperature. DFT can also misrank two forms, as r²SCAN puts rutile above anatase, and hcp Co above bcc."], "structure": {"cell": {"a": 3.908}, "sites": [["Pt", "3c", 0, 0.5, 0.5], ["Ga", "1a", 0, 0, 0]], "relaxed_in": "r²SCAN", "before_relaxation": {"source": "a calculated one from the Materials Project", "space_group": "Pm-3m", "cell": {"a": 3.91}, "sites": [["Pt", "3c", 0, 0.5, 0.5], ["Ga", "1a", 0, 0, 0]]}}, "values": {"formation_energy_eV_per_atom": -0.459, "energy_above_hull_meV_per_atom": 21, "cohesive_energy_eV_per_atom": 5.43, "band_gap_eV": 0.0, "states_at_fermi_level_per_eV_per_atom": 0.68, "unenhanced_sommerfeld_coefficient_mJ_per_K2_per_mol_of_atoms": 1.61, "density_g_per_cm3": 18.23, "volume_Å3_per_atom": 14.92, "magnetic_order": "none", "formation_energy_with_spin_orbit_eV_per_atom": -0.434, "band_gap_with_spin_orbit_eV": 0.0, "states_at_fermi_level_with_spin_orbit_per_eV_per_atom": 0.6, "dimensions_of_bonding": 3, "is_polar": false, "nearest_neighbours_Å": {"Pt–Ga": 2.76, "Pt–Pt": 2.76}, "neighbours": {"Pt": "8 Pt at 2.76 Å and 4 Ga at 2.76 Å [cuboctahedron]", "Ga": "12 Pt at 2.76 Å [cuboctahedron]"}, "shortest_distances_of_other_pairs_Å": {"Ga–Ga": 3.91}, "lowest_mixture_of_other_formulas": [{"formula": "Pt5Ga2", "space_group": "Pnma", "share_of_atoms": 0.795, "formation_energy_eV_per_atom": -0.501, "structure_is_by_analogy": true}, {"formula": "Pt8Ga", "space_group": "I4/mmm", "share_of_atoms": 0.204, "formation_energy_eV_per_atom": -0.205, "structure_is_from": "OQMD"}], "energy_above_that_mixture_meV_per_atom": -18}, "measured": ["Measured: formation enthalpy -165 kJ/mol (powder, direct synthesis calorimetry at 1373 K).", "Measured on GaPt3 (P4/mbm): volume 14.76 Å³/atom (diffraction)."], "notes_on_the_results": {"notes": ["The crystal lies 21 meV per atom above another structure of this formula, a measured one (COD 1523390) in space group P4/mbm. That structure has a formation energy of −0.480 eV per atom and 15.0 Å³ per atom, and is listed with 16 atoms in its primitive cell. On its own mesh of k-points, that structure's gap is zero in r²SCAN.", "The relaxed crystal is itself among the listed phases, one from the Materials Project, and the Materials Project or the COD lists a sample in its space group.", "No lower state came from starting with parallel spins."]}, "run_times": {"relaxation_and_ground_state": ["The learned potential PET-MAD, first guess at the structure, which DFT may not use (4 atoms): 9 s on 4 vCPUs (Intel Xeon).", "Our DFT code, r²SCAN single point, 4 runs (4 atoms): from 4 s (9×9×9 k-mesh, light settings) to 6 s (9×9×9 k-mesh, spin-polarised, light settings) on 4 vCPUs (AMD EPYC), summing to 22 s.", "Our DFT code, r²SCAN relaxation, 2 runs (4 atoms): 6 s (686 k-points, 4 steps) and 14 s (3,456 k-points, 5 steps) on 4 vCPUs (AMD EPYC).", "Our DFT code, r²SCAN single point with band energies (4 atoms, 686 k-points, bands at 140 k-points): 9 s on 4 vCPUs (AMD EPYC).", "Our DFT code, r²SCAN single point with density of states (4 atoms, 2,916 k-points): 6 s on 4 vCPUs (AMD EPYC).", "Our DFT code, r²SCAN+SOC single point with density of states (4 atoms, 2,916 k-points): 7 s on 16 vCPUs (AMD EPYC).", "Together these used 6.3 vCPU-minutes."]}}